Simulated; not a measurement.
{"formula": "Ca3La", "space_group": "P4/nmm", "property": "Bader charges", "method": {"name": "r²SCAN, with Bader's analysis of the density", "program": "our DFT code", "known_error": "In our tests on over 100 crystals, our DFT code's and VASP's mean charges of an element differed by 0.01 e in the median, and by about 0.3 e at most, in perchlorates, where our DFT code's match a calculation with all the electrons."}, "notes": ["Sites are numbered by element in the order of the structure's list, and are given only where an element's atoms differ by 0.05 e or more.", "A Bader charge is not an oxidation state: in a salt it's usually smaller, and in an alloy it also counts how the atoms share the space.", "Our own script averages the atoms' charges, and gives any maximum of the density on a bond between two like atoms of a non-metal or metalloid to those atoms.", "Electrons between the atoms, as in an electride, count as an atom's unless the density has a maximum there.", "The remaining notes are on the crystal's structure and ground state.", "r²SCAN can give a metal moments that are too large, or that the real one lacks, and can choose the wrong order."], "caution": "The crystal's structure or ground state is in some doubt; see the notes after the results.", "structure": {"origin_choice": 2, "cell": {"a": 3.871, "c": 22.45}, "sites": [["Ca", "2c", 0.25, 0.25, 0.0632], ["Ca", "2c", 0.25, 0.25, 0.3181], ["Ca", "2c", 0.25, 0.25, 0.8104], ["La", "2c", 0.25, 0.25, 0.5557]], "relaxed_in": "r²SCAN", "starting_structure": "a calculated one from the Alexandria database"}, "values": {"mean_charges_e": {"Ca": 0.18, "La": -0.51}, "charges_of_unlike_sites_e": {"Ca1": 0.07, "Ca2": 0.68, "Ca3": -0.22}, "mean_basin_volumes_Å3": {"Ca": 39.2, "La": 50.4}, "electrons_outside_the_atoms_per_formula_unit": null}, "ground_state": {"method": "r²SCAN", "program": "our DFT code", "energy_above_hull_meV_per_atom": null, "magnetic_order": "antiferromagnetic"}, "notes_on_the_results": {"notes": ["The density has maxima away from the nuclei, whose electrons belong to no atom.", "Some maxima of the density away from the nuclei are so faint that a small change of the density could remove them, so we give no value for the electrons outside the atoms. Summed over a formula unit's atoms, the charges equal the number of those electrons, so the mean charges share that doubt.", "The remaining notes are on the crystal's structure and ground state.", "Learned potentials relaxed some other structures of this formula and put them higher, and DFT didn't calculate them, so one may still be lower.", "In its magnetic order, a distortion shifts atoms by up to 0.01 Å, which is averaged out in the structure that is given."]}, "run_times": {"this_property": ["Our DFT code, r²SCAN single point with Bader charges (16 atoms, 200 k-points, spin-polarised): 2.0 min on 16 vCPUs (Intel Xeon)."]}}